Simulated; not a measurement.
{"formula": "InSeBr", "space_group": "C2/m", "property": "effective masses", "method": {"name": "r²SCAN+rVV10 without spin–orbit coupling or phonons, as the bare bands' conductivity masses, averaged over each edge's carriers at 300 K", "program": "The DFT code and BoltzTraP2 26.3.1", "known_error": "In our tests against HSE06 with spin–orbit coupling, r²SCAN's mean masses were 8% off for the electrons of 12 semiconductors and 13% off for the holes of nine, which were mostly too light."}, "notes": ["The layers lie in the ab plane.", "A carrier's mass is the harmonic mean over directions.", "The distance to the next band is the least at one k-point, among the states within 0.1 eV of the edge.", "Values are capped at 50 mₑ. A heavier mass is only rough, and the interpolation's noise can make it far too light.", "The remaining notes are on the crystal's structure and ground state.", "The gap in r²SCAN+rVV10 is typically 20 to 30% too narrow, by our tests."], "structure": {"cell": {"a": 14.389, "b": 4.136, "c": 7.283, "beta": 121.26}, "sites": [["In", "4i", 0.141, 0, 0.4826], ["Se", "4i", 0.3638, 0, 0.739], ["Br", "4i", 0.1031, 0, 0.7888]], "relaxed_in": "r²SCAN+rVV10", "starting_structure": "a calculated one from the Open Quantum Materials Database"}, "values": {"electron_mass_mₑ": 0.23, "electron_masses_by_direction_mₑ": {"at 12° from c": 0.22, "along b": 0.23, "at 12° from the normal to the bc plane": 0.25}, "electron_mass_within_layers_mₑ": 0.23, "electron_density_of_states_mass_mₑ": 0.23, "effective_density_of_conduction_states_at_300_K_per_cm3": 2.7e+18, "conduction_bottom_at": "Γ", "distance_to_the_next_conduction_band_eV": 0.21, "hole_mass_mₑ": 0.92, "hole_masses_by_direction_mₑ": {"at 28° from the normal to the ab plane": 0.34, "along b": 3.3, "at 9° from [10−1]": "over 50"}, "hole_mass_within_layers_mₑ": 2.0, "hole_density_of_states_mass_mₑ": 3.9, "effective_density_of_valence_states_at_300_K_per_cm3": 2e+20, "valence_top_at": "Γ", "distance_to_the_next_valence_band_eV": 0.54}, "ground_state": {"method": "r²SCAN+rVV10", "program": "dft", "energy_above_hull_meV_per_atom": 46, "magnetic_order": "none"}, "notes_on_the_results": {"notes": ["Holes, whose edge lies at Γ: 0.34 mₑ at 28° from the normal to the ab plane, 3.31 along b and 62 at 9° from [10−1], with a harmonic mean of 0.92. Within the layers the mass runs from 1.48 mₑ along a to 3.31 along b, with a harmonic mean of 2.04. Their density-of-states mass, with all bands and valleys, is 3.93 mₑ. At the edge's own wavevector, the next band lies 0.63 eV lower. Among the states within 0.1 eV of the edge, that vertical distance falls to about 0.54 eV.", "The remaining notes are on the crystal's structure and ground state.", "The crystal lies 46 meV per atom above another structure of this formula, one built by analogy with a form of InTeBr, in space group P2_1/c."]}, "run_times": {"this_property": ["r²SCAN+rVV10 single point with band energies, 2 runs (6 atoms, 48 k-points): 9 s (bands at 1 k-point) and 14 s (bands at 85 k-points) on 4 vCPUs (Intel Xeon).", "r²SCAN+rVV10 single point with band energies, 4 runs (6 atoms, 48 k-points): from 5 s (bands at 320 k-points) to 13 s (bands at 257 k-points) on 16 vCPUs (Intel Xeon), summing to 36 s.", "BoltzTraP2, band interpolation and Boltzmann transport (6 atoms, 3 bands, 591 irreducible k-points): 6 s on 4 vCPUs (Intel Xeon).", "Together these used 12 vCPU-minutes."]}}